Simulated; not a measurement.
{"material": "amorphous Hf₃₅Al₂₃Si₂₂Zr₂₀ oxide", "family": "amorphous high-κ oxides", "design": {"base": "Hf", "second": "Si", "second_percent": 22, "third": "Al", "third_percent": 23, "fourth": "Zr", "fourth_percent": 20, "nitrogen": 0}, "nominal_atomic_percent": {"Al": 7.97, "Hf": 12.13, "O": 65.34, "Si": 7.63, "Zr": 6.93}, "method": "The learned potential PET-MAD-S 1.6 cooled 6 melts of about 100 atoms (starting temperature 3900 to 4400 K) at 85 to 98 K/ps, with its pressure corrected to DFT's, to 45% of their starting temperature, and then to 300 K in a few ps. r²SCAN+rVV10 then relaxed each glass's atoms and volume at 0 K. Springs kept the hot anions from pairing. So fast a quench leaves more disorder than a real glass has, and the composition may really crystallise or unmix. VASP then calculated the cells in r²SCAN+rVV10 at one k-point, without spin. A cell counts as relaxed if no force is over 0.15 eV/Å. A learned potential proposes how the ions follow a strain or a field, and directions in which it slides are pinned. That can leave one cell's modulus a fifth too high. The moduli are Voigt's averages, an upper bound. Neighbours are counted within 1.32 times the cation's usual distance to its three nearest anions, and their means are over the cations. The mean bond length averages each kind of bond's median. The formation energy is from the elements' crystals and molecules, whose runs had their own cutoff and k-meshes, with no correction. The electrons' responses are plain r²SCAN's. The spectrum is of independent electrons on a finer mesh, with the empty bands raised by HSE06's shift. Tauc's line is fitted where α is 30,000 to 200,000 per cm, and no gap is given where it ends well below the cells' lowest transitions. The index is at 633 nm, from ε∞ in a finite field, with that spectrum's dispersion.", "check_against_measurements": {"summary": "Against measurements on dense films and bulk glasses of oxides and oxynitrides, this method's mean error, and its root-mean-square error in a change, were: density 1% low and 5% (45 cases); Young's modulus 18% low and 21% (29 cases); index 1% high and 3% (34 cases); dielectric constant κ 3% low and 37% (76 cases); Tauc gap 13% low and 23% (31 cases, and 1 with no value). Over amorphous materials of all sorts, they were 1% high and 2% for 50 bond lengths, and 1% high and 13% for 53 coordination numbers. No formation energy or thermal conductivity was compared.", "properties": {"density": {"bar": "met", "least_change_taken_as_resolved": "12%"}, "Young's modulus": {"bar": "missed, with an error in a change of 21% (23% among films), against a bar of 11% and 64% for predicting no change", "least_change_taken_as_resolved": "26%"}, "refractive index": {"bar": "missed, with an error in a change of 4.1% among films, against a bar of 3.5% and 19% for predicting no change", "least_change_taken_as_resolved": "7%"}, "dielectric constant κ": {"bar": "missed, with an error in a change of 37% (45% among films), against a bar of 15% and 90% for predicting no change", "least_change_taken_as_resolved": "57%"}, "Tauc gap": {"bar": "missed, with an error in a change of 23%, against a bar of 9% and 39% for predicting no change", "least_change_taken_as_resolved": "26%"}, "mean bond length": {"bar": "missed, with an error in a change of 2.7% among films, against a bar of 2% and 22% for predicting no change", "least_change_taken_as_resolved": "4%"}, "mean coordination number": {"bar": "missed, with an error in a change of 13% (15% among films), against a bar of 10% and 69% for predicting no change", "least_change_taken_as_resolved": "17%"}}}, "density_g_per_cm3": {"mean": 5.714, "standard_error": 0.092, "cells": 6}, "youngs_modulus_gpa": {"mean": 119.544, "standard_error": 7.895, "cells": 5}, "refractive_index": {"mean": 1.878, "standard_error": 0.016, "cells": 4}, "static_dielectric_constant": {"mean": 12.542, "standard_error": 0.464, "cells": 4}, "tauc_gap_ev": {"mean": 5.618, "standard_error": 0.042, "cells": 4}, "mean_coordination": {"mean": 5.421, "standard_error": 0.059, "cells": 6}, "mean_bond_length_angstrom": {"mean": 1.971, "standard_error": 0.007, "cells": 6}, "formation_energy_ev_per_atom": {"mean": -3.404, "standard_error": 0.01, "cells": 6}, "reuss_lower_bound_on_youngs_modulus_gpa": 92.053, "neighbours": {"Al": {"O": {"number": 4.5, "median_distance_angstrom": 1.809}}, "Hf": {"O": {"number": 6.329, "median_distance_angstrom": 2.097}}, "O": {"Al": {"number": 0.548, "median_distance_angstrom": 1.809}, "Hf": {"number": 1.173, "median_distance_angstrom": 2.097}, "Si": {"number": 0.482, "median_distance_angstrom": 1.636}, "Zr": {"number": 0.673, "median_distance_angstrom": 2.121}}, "Si": {"O": {"number": 4.13, "median_distance_angstrom": 1.636}}, "Zr": {"O": {"number": 6.31, "median_distance_angstrom": 2.121}}}, "spectrum": {"note": "Near and below the gap it includes the defect states that so fast a quench leaves.", "photon_energy_ev": [4.6, 5.1, 5.6, 6.1, 6.6, 7.1, 7.6, 8.1, 8.6], "epsilon_2": [0.0, 0.001, 0.047, 0.267, 0.929, 1.951, 2.842, 3.48, 3.604]}, "notes_on_the_results": {"remarks": ["Cell 2 gave no elastic constants. They came out unstable, which this method's noise can cause.", "HSE06's highest filled and lowest empty levels at Γ, which may be a defect's, lie 4.74, 5.84, 5.35, 5.27 eV apart in the cells. It puts the six levels on each side of the gap 1.17 eV further apart, on average, than r²SCAN does.", "Tauc's line is fitted to the cells' mean r²SCAN spectrum of independent electrons, raised by that much, where α is 30,000 to 200,000 cm⁻¹. α first reaches 10,000 cm⁻¹ at 5.80 eV and 100,000 cm⁻¹ at 6.50 eV.", "The cells' own indices are 1.855, 1.848, 1.918, 1.890, and those cells' mean density is 5.623 g/cm³."]}, "run_times": ["melt and quench on the learned potential PET-MAD-S 1.6 (with VASP's single points, to correct its pressure), 6 runs (98 to 101 atoms): 3,477 to 7,669 s each on 4 vCPUs (AMD EPYC, Intel Xeon).", "r²SCAN+rVV10 relaxation in VASP, 6 runs (98 to 101 atoms): 256 to 394 s each on 16 vCPUs (AMD EPYC, Intel Xeon).", "r²SCAN response to a field in VASP, 4 runs (98 to 101 atoms): 1,532 to 3,021 s each on 16 vCPUs (AMD EPYC, Intel Xeon).", "r²SCAN+rVV10 force constants in VASP, 4 runs (98 to 101 atoms): 469 to 709 s each on 16 vCPUs (AMD EPYC, Intel Xeon).", "r²SCAN+rVV10 elastic constants in VASP, 5 runs (101 atoms): 713 to 1,086 s each on 16 vCPUs (AMD EPYC, Intel Xeon).", "HSE06 levels in VASP, 4 runs (98 to 101 atoms): 224 to 247 s each on 16 vCPUs (AMD EPYC, Intel Xeon).", "r²SCAN optical spectrum in VASP, 4 runs (98 to 101 atoms): 570 to 1,079 s each on 16 vCPUs (AMD EPYC).", "r²SCAN response to a field in VASP (again, by damped steps, as the Born charges had missed their sum rule) (98 atoms): 2,426 s on 16 vCPUs (AMD EPYC).", "r²SCAN+rVV10 elastic constants in VASP, with no result: 1,171 s on 16 vCPUs (AMD EPYC)."]}